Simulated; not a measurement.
{"fragment": "SiCl4", "formula": "SiCl4", "covered_by": "Ti*, 24 in the cell, or 17.6 a nm²", "face": "C54-TiSi₂(111)", "about": "Part of a network of reactions for the thermal atomic layer deposition of TiSi2 on itself. The slab was cut from the crystal at rev-vdW-DF2's lattice (a = 4.805, b = 8.267, c = 8.541 Å), and is 6.9 Å thick, with its lowest 42% of atoms held and Si outermost. In rev-vdW-DF2 it had the lowest surface energy of 26 endings of 9 low-index faces that aren't polar, each in its smallest cell, at chemical potentials midway between those of the film's equilibria with its two neighbouring solids. In rev-vdW-DF2's tests of this slab with Cl, CO and an adatom, a finer k-mesh than the energies' moved an energy of adsorption by up to 0.01 eV (1.1%), a wider cell (where the site was the same) by 0.006 eV (0.5%), and more held layers by 0.04 eV (3.5%), where the percentages are of those energies' mean size. The film is taken to be this form of the crystal, though it may grow in another, or be amorphous.", "method": "Plane-wave PAW DFT in our DFT code. rev-vdW-DF2 made the structures and vibrations, from starts that learned potentials proposed, and r²SCAN+rVV10, optB88-vdW and RPBE are single points on those structures. optB88-vdW is close kin to rev-vdW-DF2, so their agreement shows little. RPBE has no dispersion, so it binds large fragments too weakly, to the slab and to each other. A star marks what is adsorbed. Energies are electronic, with no zero-point energy unless they say so. PET-MAD ran with D3 dispersion. The slab is Ti24Si48, with its lowest 30 atoms held, in a cell of 1.36 nm² by 27.5 Å, with a dipole correction. Its k-mesh is 2×2 shifted for structures and 3×3 for energies, which are extrapolated from a Gaussian smearing of 0.2 eV. Each energy had a search for lower electronic states. rev-vdW-DF2's also tested for a magnet, and the other methods have spin only where it found one. In a bond or a structure the slab's atoms are marked (s) and the layer's (l), and z is from the slab's highest atom under the layer alone. Atoms count as bonded within 1.22 times the sum of their covalent radii plus 0.1 Å, and hollows of different stacking aren't told apart. The layer serves as the surface. Its atoms stay near their places in the lowest arrangement found in which all touch the slab, and none of the slab's moves by over about 1.8 Å. Each energy is taken against that layer alone. Whatever the equation names is added to the whole layer. Whether such a layer would form, or last at a process's temperature, isn't tested here.", "the_layer_alone_in_rev-vdW-DF2": {"copies_by_their_bonds": {"Ti to 2 Si": 6, "Ti to 1 Si": 6, "Ti to 4 Si and 2 Ti": 6, "Ti to 3 Si and 1 Ti": 6}, "contacts_of_bonding_length_between_copies": {"Ti–Ti": 78}, "it_rebuilds_the_face": "It moves atoms of the slab by up to about 0.9 Å."}, "known_errors": ["Against 9 binding energies of H, O and small molecules on Ru, Rh and Ir, derived from measurements, the mean absolute error was 0.33 eV (29% of the mean size) in rev-vdW-DF2, 0.49 (43%) in r²SCAN+rVV10, 0.33 (29%) in optB88-vdW and 0.29 (25%) in RPBE. In rev-vdW-DF2, all of them were too strong. RPBE's error is mostly that of NH₃ and two alkanes, which it binds too weakly or not at all. In rev-vdW-DF2, 7 differences between them of over 0.2 eV (0.61 on average) were 25% off, and 100% had the right sign. So rev-vdW-DF2 missed our pass mark (0.2 eV and 25%, with differences under 50% off and 85% right in sign). Trends between faces are barely tested. No measured case had a halogen, a precursor or a large ligand, or was on Mo or a compound.", "That check is of clean faces. Among spectators only two values were checked, water's binding among O on Ru and CO's barrier to burning among O on Rh (with 0.44 of a layer, against the measured 0.5), and the mean absolute error was 0.18 eV (20% of the mean size) in rev-vdW-DF2, 0.33 (37%) in r²SCAN+rVV10, 0.18 (21%) in optB88-vdW and 0.27 (30%) in RPBE. These are too few for a pass.", "A lower arrangement may exist. A fragment that is no step's reactant has seldom had such a start.", "Of 161 random states and tops on covered faces, a search twice as long from another seed found one lower by over 0.1 eV for 29 (18%), by 1.12 eV at most, and only a higher one for 25. It found one for 1 of the 2 that had none.", "In 14 random cases with no spin in the narrower cells, VASP's r²SCAN+rVV10 gave the saddles' heights over their two ends within 0.008 eV of this program's on average (1.0% of their mean size), and 0.04 eV at worst."], "search": "The learned potential PET-MAD relaxed 112 starts, and then 96 changes to the lowest. The starts brought the free molecule down onto the layer, so a lower form may lie behind a barrier. Another learned potential relaxed the lowest again, with more starts. DFT relaxed 5 of the proposed structures.", "outcome": "No minimum was found in which it and the layer both stay whole. In rev-vdW-DF2 the lowest of the starts that broke gave 4 Cl* + Si*.", "run_times": ["a search for a fragment's layers with the learned potential PET-MAD (104 atoms): 3,936 s on 16 vCPUs (AMD EPYC).", "anneals by molecular dynamics, and relaxations with a learned potential, and not DFT (96 atoms): 111 s on one shared H100.", "relaxations with a learned potential, and not DFT, 2 runs (96 to 101 atoms): 1 to 25 s each on one shared H100.", "rev-vdW-DF2 relaxation of a slab in our DFT code, 9 runs (96 to 101 atoms): 233 to 3,421 s each on 16 vCPUs (AMD EPYC, Intel Xeon).", "rev-vdW-DF2 single point on a slab in our DFT code, with a search for lower electronic states, 3 runs (96 atoms): 186 to 1,286 s each on 16 vCPUs (AMD EPYC).", "a search for a fragment's poses with the learned potential PET-MAD (101 atoms): 906 s on 16 vCPUs (AMD EPYC).", "r²SCAN+rVV10 single point on a slab in our DFT code, with a search for lower electronic states (96 atoms): 538 s on 16 vCPUs (AMD EPYC).", "optB88-vdW single point on a slab in our DFT code, with a search for lower electronic states (96 atoms): 367 s on 16 vCPUs (AMD EPYC).", "RPBE single point on a slab in our DFT code, with a search for lower electronic states (96 atoms): 251 s on 16 vCPUs (AMD EPYC)."]}